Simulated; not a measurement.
{"formula": "ZrCl3", "space_group": "C2/m", "property": "phonon spectrum", "method": {"name": "harmonic phonons by finite displacements in r²SCAN+rVV10", "program": "The DFT code for the forces and phonopy 4.13 for the interpolation, with our own scripts for the force constants and sums", "known_error": "In our tests of r²SCAN on insulators without moments, the highest optical frequency at Γ, without any longitudinal shift, was typically 1.3% from the measured one (91 crystals) and the entropy at 298 K 1.2% (62), with nine in ten within about 6 and 4%, but one soft polar mode was 30% too low."}, "notes": ["The force constants are from frozen waves at 6 distinct wavevectors, on a superlattice that is at least 12 Å across.", "The LO–TO splitting is from Born charges and ε∞ found by perturbation theory with r²SCAN.", "The optical frequencies at Γ are without the shift of the longitudinal modes.", "The sums over the modes are given whether or not the crystal survives to each temperature, and leave out anharmonicity and thermal expansion.", "An instability between the calculated wavevectors could be missed, as could a weak one to a uniform strain.", "The Debye temperature is that of a Debye spectrum with the same mean frequency, and can lie far from the usual one, which rests on the sound waves.", "The dispersion's lines are in the reciprocal axes of the conventional cell, and run from Γ up to the wave that doubles the primitive cell. A point with * is interpolated, which is least sure for the lowest branches, and can make a real mode imaginary. At ζ = 0 the longitudinal modes have their shift for that direction.", "Wavevectors q are in the reciprocal axes of the conventional cell. After ≡ comes the shortest equivalent one."], "caution": "Some of these results are doubtful; see the notes after them.", "structure": {"cell": {"a": 6.303, "b": 10.613, "c": 6.071, "beta": 90.25}, "sites": [["Zr", "4g", 0, 0.1426, 0], ["Cl", "4i", 0.1731, 0, 0.7286], ["Cl", "8j", 0.1783, 0.3266, 0.7655]], "relaxed_in": "r²SCAN+rVV10", "starting_structure": "a calculated one from the Materials Project"}, "values": {"has_imaginary_modes": false, "highest_frequency_cm-1": 368, "optical_frequencies_at_gamma_cm-1": [87, 88, 97, 109, 114, 128, 133, 151, 202, 204, 205, 209, 226, 252, 274, 279, 284, 285, 310, 319, 348], "highest_longitudinal_frequency_at_gamma_cm-1": 366, "frequencies_at_zone_boundary_cm-1": {"q = (0, 0, 1/2)": [20, 27, 51, 78, 80, 105, 107, 122, 123, 135, 151, 201, 204, 204, 209, 224, 252, 274, 279, 281, 292, 309, 317, 368], "q = (1/2, 1/2, 0)": [40, 51, 64, 82, 95, 104, 111, 115, 119, 135, 136, 181, 206, 212, 213, 228, 252, 277, 282, 291, 308, 309, 326, 347], "q = (1, 0, 0) ≡ (0, 1, 0)": [44, 53, 61, 82, 95, 97, 115, 122, 133, 136, 139, 173, 189, 209, 213, 235, 260, 269, 281, 297, 297, 302, 324, 346], "q = (1, 0, 1/2) ≡ (0, 1, 1/2)": [46, 59, 72, 82, 88, 93, 109, 114, 134, 136, 140, 170, 193, 211, 215, 236, 260, 272, 273, 295, 303, 308, 314, 349], "q = (1/2, 1/2, 1/2)": [51, 61, 67, 87, 95, 104, 106, 109, 111, 134, 137, 184, 207, 210, 215, 230, 251, 279, 281, 291, 301, 304, 321, 351]}, "dispersion_cm-1": {"(ζ, 0, 0)": {"ζ = 0": [0, 0, 0, 87, 91, 97, 109, 119, 128, 133, 151, 202, 204, 209, 216, 226, 252, 274, 279, 285, 310, 319, 342, 352], "ζ = 1/4*": [16, 29, 50, 85, 88, 102, 108, 119, 122, 131, 147, 195, 203, 208, 219, 226, 252, 276, 280, 287, 311, 318, 334, 351], "ζ = 1/2*": [38, 51, 71, 75, 99, 101, 104, 117, 122, 129, 143, 185, 199, 208, 219, 230, 253, 273, 283, 291, 310, 311, 325, 350], "ζ = 3/4*": [54, 56, 62, 77, 93, 98, 115, 119, 127, 136, 139, 176, 193, 209, 215, 235, 258, 269, 283, 296, 300, 303, 325, 348], "ζ = 1": [44, 53, 61, 82, 95, 97, 115, 122, 133, 136, 139, 173, 189, 209, 213, 235, 260, 269, 281, 297, 297, 302, 324, 346]}, "(0, ζ, 0)": {"ζ = 0": [0, 0, 0, 87, 88, 97, 109, 114, 129, 133, 151, 202, 204, 205, 219, 226, 261, 274, 284, 285, 295, 310, 319, 348], "ζ = 1/4*": [12, 22, 36, 85, 91, 97, 104, 118, 124, 138, 150, 195, 202, 205, 220, 227, 261, 273, 284, 286, 296, 309, 319, 348], "ζ = 1/2*": [25, 39, 67, 80, 89, 97, 103, 117, 125, 141, 149, 183, 197, 208, 217, 230, 260, 272, 283, 290, 297, 307, 321, 347], "ζ = 3/4*": [39, 46, 72, 83, 89, 98, 110, 116, 131, 139, 144, 175, 191, 211, 212, 234, 260, 270, 281, 294, 297, 304, 323, 347], "ζ = 1": [44, 53, 61, 82, 95, 97, 115, 122, 133, 136, 139, 173, 189, 209, 213, 235, 260, 269, 281, 297, 297, 302, 324, 346]}, "(0, 0, ζ)": {"ζ = 0": [0, 0, 0, 87, 89, 97, 109, 114, 128, 133, 151, 202, 204, 207, 209, 226, 252, 274, 279, 285, 291, 310, 319, 366], "ζ = 1/8*": [7, 10, 19, 86, 87, 98, 108, 116, 129, 132, 151, 202, 203, 206, 209, 225, 252, 274, 279, 285, 291, 309, 318, 366], "ζ = 1/4*": [14, 19, 35, 84, 84, 100, 107, 119, 129, 132, 151, 202, 202, 206, 209, 225, 252, 274, 279, 283, 291, 309, 318, 367], "ζ = 3/8*": [18, 25, 47, 80, 81, 103, 107, 121, 125, 134, 151, 201, 203, 205, 209, 224, 252, 274, 279, 282, 292, 309, 317, 368], "ζ = 1/2": [20, 27, 51, 78, 80, 105, 107, 122, 123, 135, 151, 201, 204, 204, 209, 224, 252, 274, 279, 281, 292, 309, 317, 368]}}, "density_of_states": {"bin_width_cm-1": 20, "percent_of_modes": [0, 2, 6, 5, 9, 11, 8, 4, 1, 4, 11, 4, 4, 6, 9, 8, 3, 4, 0]}, "mean_frequency_cm-1": 186, "mean_frequency_by_element_cm-1": {"Zr": 180, "Cl": 188}, "debye_temperature_of_the_mean_frequency_K": 357, "widest_gap_cm-1": 19, "branch_groups": [{"branches": 11, "range_cm-1": [0, 151], "kinetic_energy_percent": {"Cl": 72, "Zr": 28}}, {"branches": 5, "range_cm-1": [170, 238], "kinetic_energy_percent": {"Cl": 83, "Zr": 17}}, {"branches": 1, "range_cm-1": [251, 261], "kinetic_energy_percent": {"Cl": 75, "Zr": 25}}, {"branches": 7, "range_cm-1": [267, 368], "kinetic_energy_percent": {"Cl": 73, "Zr": 27}}], "zero_point_energy_meV_per_atom": 34.6, "vibrational_free_energy_meV_per_atom": {"50 K": 34, "100 K": 30, "200 K": 11, "298 K": -18, "600 K": -149, "1000 K": -383}, "vibrational_entropy_J_per_K_mol_atoms": {"50 K": 4.1, "100 K": 11.4, "200 K": 23.9, "298 K": 32.8, "600 K": 49.5, "1000 K": 62.0}, "isochoric_heat_capacity_J_per_K_mol_atoms": {"50 K": 7.0, "100 K": 14.5, "200 K": 21.0, "298 K": 23.0, "600 K": 24.4, "1000 K": 24.8}, "isochoric_specific_heat_at_298_K_J_per_g_K": 0.466, "mean_on_site_force_constant_N_per_m": {"Zr": 232, "Cl": 91}, "rms_displacement_along_one_axis_at_298_K_Å": {"Zr": 0.117, "Cl": 0.139}, "rms_displacement_along_one_axis_at_0_K_Å": {"Zr": 0.042, "Cl": 0.06}, "rms_displacement_by_axis_at_298_K_Å": {"Zr": {"a": 0.113, "b": 0.101, "c": 0.134}, "Cl": {"a": 0.143, "b": 0.129, "c": 0.146}}}, "measured": ["Measured on ZrCl3 (phase not stated): heat capacity 22.992 cal/(mol K) (298 K).", "Measured on ZrCl3 (trigonal, P-3m1): heat capacity 96.2 J/(mol K) (298 K).", "Measured on ZrCl3 (trigonal, P-3m1): heat capacity 24.1 J/(K·mol of atoms) (298 K).", "Measured on ZrCl3 (phase not stated): standard entropy 146 J/(mol K), or 36.5 J/(K·mol of atoms) (298 K).", "Measured on ZrCl3 (phase not stated): standard entropy 146 J/(mol K) (298 K).", "Measured on ZrCl3 (trigonal, P-3m1): standard entropy 145.6 J/(mol K), or 36.4 J/(K·mol of atoms) (298 K)."], "ground_state": {"method": "r²SCAN+rVV10", "program": "dft", "energy_above_hull_meV_per_atom": 4, "magnetic_order": "none", "kind_of_order_is_decided_in_this_method": false}, "notes_on_the_results": {"notes": ["The zone's boundary is listed only where a wave doubles the cell. The softest mode there has 51% of its kinetic energy on Zr and 49% on Cl, and moves the atoms mostly along a.", "The displacements are rough, since they rest on long waves that slide layers, chains or molecules past one another.", "The remaining notes are on the crystal's structure and ground state.", "The crystal's relaxation began in space group P-31m with 8 atoms in the primitive cell, and didn't keep that symmetry.", "A rougher run with a net moment of 1 μB held in the primitive cell lay 6.8 meV per atom lower, so a state with moments probably lies lower.", "At its size, the gap in r²SCAN+rVV10 is typically 20 to 40% too narrow, by our tests, and can be under half the real one."]}, "run_times": {"this_property": ["r²SCAN+rVV10 single point, 60 runs: from 5 s (8 atoms, 256 k-points) to 36 s (16 atoms, 128 k-points) on 16 vCPUs, summing to 17 min.", "r²SCAN DFPT permittivity and Born charges with their ground state (8 atoms, 180 k-points, further k-points of its own for the field's response): 9 s on 16 vCPUs (AMD EPYC).", "phonopy, phonon spectrum and thermal properties from given force constants (8 atoms): 3 s on 4 vCPUs (AMD EPYC).", "phonopy, phonon density of states from given force constants (8 atoms): 3 s on 4 vCPUs (AMD EPYC).", "phonopy, phonon dispersion from given force constants (8 atoms): 2 s on 4 vCPUs (AMD EPYC).", "Together these used 4.6 vCPU-hours."]}}